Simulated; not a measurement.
{"formula": "In3AlN4", "space_group": "Cm", "property": "point defect", "of": {"defect": "In on Al's site"}, "method": {"name": "HSE06 supercell at one k-point, with the atoms held where r²SCAN left them after a search in PBEsol, and corrected for its size", "program": "VASP 6.6.1, with our DFT code for the band gap and the permittivities, and pydefect 0.10.1 for the correction", "known_error": "This sort of defect wasn't checked systematically, but donors' levels deeper than 0.1 eV were 0.3 eV from measured ones on average, and anion vacancies' 0.5 eV."}, "notes": ["Charges from +2 to −2 were calculated, in a supercell of 72 atoms whose images lie 10.3 Å apart. There, at one mean-value k-point, away from Γ, VASP relaxed 15 defect structures with PBEsol, and then, with r²SCAN, the best at each charge that the defect held. A relaxation stops, often at its first step in the second functional, once it is predicted to gain under 4 meV more in the first or 8 meV in the second, and that gain is counted. One that runs out of steps may have up to 50 meV left. The size correction (after Kumagai and Oba) uses a static permittivity of 11.2 to 12.2 by axis.", "VASP then ran HSE06 on one of the defect's structures and on the perfect cell, with the atoms held. Those are the states that were stable in r²SCAN or might become so, and the hybrid hasn't tested any other charge. The valence-band top is the perfect cell's highest level, moved by r²SCAN's step from its k-point to the true top, and the gap of 1.4 eV is HSE06's by our DFT code.", "An electron that might trap itself beside it wasn't sought. Only the nearest neighbours are listed, so longer bonds may be left out."], "values": {"host_band_gap_eV": 1.41, "stable_charges": [0], "transition_levels": []}, "structure": {"cell": {"a": 12.596, "b": 3.421, "c": 5.952, "beta": 117.86}, "sites": [["In", "2a", 0, 0, 0], ["In", "2a", 0.2424, 0, 0.9055], ["In", "2a", 0.4867, 0, 0.4897], ["Al", "2a", 0.7442, 0, 0.4169], ["N", "2a", 0.1964, 0, 0.2227], ["N", "2a", 0.4326, 0, 0.0973], ["N", "2a", 0.6818, 0, 0.6555], ["N", "2a", 0.9157, 0, 0.5901]], "relaxed_in": "r²SCAN", "starting_structure": "an ordered model of a disordered alloy, made by putting other elements into a structure from the Materials Project or the Crystallography Open Database and relaxing it with the learned potential PET-OMat"}, "ground_state": {"method": "r²SCAN", "program": "our DFT code", "energy_above_hull_meV_per_atom": 69, "magnetic_order": "none"}, "notes_on_the_results": {"notes": ["The defect is neutral at every Fermi level, with no level found in the gap. No positive state was found to be stable in the gap. No negative state was found to be stable in the gap.", "Counting from the valence-band top, the study from r²SCAN's energies, in the same gap, has no level in the gap.", "At a charge of 0, it has 4 N at 2.15 to 2.21 Å, where Al had 4 N at 1.91 to 1.99 Å.", "The remaining notes are on the crystal's structure and ground state.", "At its size, the gap in r²SCAN is typically 20 to 40% too narrow, by our tests, and can be under half the real one."]}, "run_times": {"this_property": ["Our DFT code, r²SCAN single point (8 atoms, 80 k-points): 5 s on 4 vCPUs (AMD EPYC).", "Our DFT code, HSE06 single point (8 atoms, 135 k-points): 39 s on 16 vCPUs (AMD EPYC).", "Our DFT code, r²SCAN single point with band energies (8 atoms, 225 k-points, bands at 4 k-points): 9 s on 4 vCPUs (AMD EPYC).", "Our DFT code, r²SCAN DFPT Γ-point phonons, permittivity and Born charges with their ground state (8 atoms, 384 k-points, 384-point k-mesh for the density and further k-points of its own for the field's response): 61 s on 16 vCPUs (AMD EPYC).", "pydefect, finite-size charge corrections, 15 runs: 2 to 3 s each on 4 vCPUs (Intel Xeon), summing to 31 s.", "Its runs, timed or not, include those on the perfect crystal, and the semilocal search for the defect's structures."]}}